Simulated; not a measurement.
{"formula": "Pt13Zn3", "space_group": "Amm2", "property": "orbital make-up of the electronic states", "method": {"name": "r²SCAN, with Löwdin's projections of the states", "program": "our DFT code", "known_error": "In our tests on 61 crystals, our DFT code and VASP agreed within 0.05 eV on a centre and 1 point on a share nine times in ten, but another choice of orbitals often changes a share by 10 to 60% of itself, and typically moves a centre by 0.1 eV, or by 0.3 for an early metal's d and 0.7 for a metal's p."}, "notes": ["Our DFT code projects the states on free atoms' orbitals, made orthogonal by Löwdin's method, and our own script averages over energy, so counts and shares are approximate.", "A shell's centre is the mean energy of the middle 80% of its filled states, over all its element's atoms, and its marks are the means around their 10% and 90% points. Its count includes its share of the bonds, so a formally empty shell has one too.", "In our tests against measurement (in arXiv:1505.05245 and arXiv:2007.11150), r²SCAN put the d states of Zn and Cd 1.6 to 3.2 eV too high.", "Energies are from the Fermi level, and states are counted down to −12 eV, or −17 for Zn 3d. A shell may have gaps between its marks, so its centre is a mean and needn't be a level. Weight in a distant band can pull a mark far out, and the centre too.", "Densities of states are of both spins, and are converged to about 5%, except beside narrow peaks and in dips. Those at the Fermi level are averaged over about 0.1 eV, so beside a steep edge they take in its tail.", "The rest of the states lies in shells that aren't named, such as most elements' outer s, or in no orbital, as between the atoms. Most metals' empty p shells aren't projected on, so their neighbours' counts and shares take in part of that weight.", "These states are calculated without spin–orbit coupling, which would split Pt 5d."], "values": {"filled_shells": {"Pt 5d": {"electrons_per_atom": 9.0, "centre_eV": -3.31, "lower_mark_eV": -6.1, "upper_mark_eV": -0.7}, "Zn 3d": {"electrons_per_atom": 10.0, "centre_eV": -7.19, "lower_mark_eV": -7.5, "upper_mark_eV": -5.9}}, "states_at_the_fermi_level_per_eV_per_atom": 0.93, "mean_states_per_eV_per_atom_in_ranges_from_the_fermi_level": {"−1.5 to 0 eV": 1.1, "−0.3 to 0 eV": 1.11, "0 to 0.3 eV": 0.72, "0 to 1.5 eV": 0.42}, "shares_at_the_fermi_level_percent": {"Pt 5d": 90, "the rest": 10}, "states_at_the_fermi_level_per_eV_per_atom_of_its_element": {"Pt 5d": 1.03, "Zn 3d": 0.012}}, "structure": {"cell": {"a": 7.874, "b": 7.76, "c": 7.829}, "sites": [["Pt", "2a", 0, 0, 0], ["Pt", "2a", 0, 0, 0.4976], ["Pt", "2b", 0.5, 0, 0.5004], ["Pt", "4c", 0.2557, 0, 0.7514], ["Pt", "4d", 0, 0.2507, 0.7496], ["Pt", "4e", 0.5, 0.2349, 0.2435], ["Pt", "8f", 0.2535, 0.2471, 0.0006], ["Zn", "2b", 0.5, 0, 0.9868], ["Zn", "4c", 0.2437, 0, 0.2539]], "relaxed_in": "r²SCAN", "starting_structure": "a calculated one from the Alexandria database"}, "ground_state": {"method": "r²SCAN", "program": "our DFT code", "energy_above_hull_meV_per_atom": 31, "magnetic_order": "none"}, "notes_on_the_results": {"notes": ["Within 1.5 eV of the Fermi level the density of states, per eV and atom and averaged over about 0.1 eV, is highest (1.21) at −1.10 eV. Within 1.5 eV of the Fermi level it is lowest (0.20) at the upper end of that range."]}, "run_times": {"this_property": ["Our DFT code, r²SCAN single point with density of states (16 atoms, 245 k-points, 1,296-point k-mesh for the density of states): 71 s on 16 vCPUs (AMD EPYC)."]}}